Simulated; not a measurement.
{"formula": "Ca2ZnAl6", "space_group": "C2/m", "property": "electric field gradients and quadrupole couplings", "method": {"name": "r²SCAN", "program": "dft", "known_error": "In our tests on 74 crystals, 83 quadrupole couplings of various elements lay typically 10% from the measured ones, and within 25% four times in five, though small ones can be far off."}, "notes": ["The gradients are for atoms at rest. Vzz is the tensor's principal value of largest size. A coupling is the size of eQVzz/h, for the isotope's tabulated quadrupole moment Q (Stone, IAEA, INDC(NDS)-0833, 2021). A site's number counts its element's sites in the structure's order."], "caution": "Some of these results are doubtful; see the notes after them.", "structure": {"cell": {"a": 9.987, "b": 5.855, "c": 6.316, "beta": 103.44}, "sites": [["Ca", "4i", 0.3511, 0, 0.131], ["Zn", "2a", 0, 0, 0], ["Al", "4i", 0.1189, 0, 0.6773], ["Al", "8j", 0.1338, 0.2667, 0.3403]], "relaxed_in": "r²SCAN", "starting_structure": "a calculated one from the Alexandria database"}, "values": {"sites": {"Ca": {"Vzz_1e21_V_per_m2": 0.59, "asymmetry": 0.18, "isotope": "43Ca", "quadrupole_coupling_size_MHz": 0.585, "highest_NQR_line_MHz": 0.125}, "Zn": {"Vzz_1e21_V_per_m2": -0.43, "asymmetry": 0.5, "isotope": "67Zn", "quadrupole_coupling_size_MHz": 1.28, "highest_NQR_line_MHz": 0.367}, "Al1": {"Vzz_1e21_V_per_m2": 1.33, "asymmetry": 0.61, "Vzz_axis": "at 57° to its shortest bond (to Zn)", "isotope": "27Al", "quadrupole_coupling_size_MHz": 4.7, "highest_NQR_line_MHz": 1.33}, "Al2": {"Vzz_1e21_V_per_m2": -1.09, "asymmetry": 0.52, "Vzz_axis": "at 36° to its shortest bond (to Al)", "isotope": "27Al", "quadrupole_coupling_size_MHz": 3.85, "highest_NQR_line_MHz": 1.1}}}, "ground_state": {"method": "r²SCAN", "program": "dft", "energy_above_hull_meV_per_atom": 84, "magnetic_order": "none"}, "notes_on_the_results": {"notes": ["By Löwdin's projections, Al1's p orbital along the axis of Vzz holds 0.69 electrons, and the two across it 0.83 each on average; Al2's p orbital along the axis of Vzz holds 0.78 electrons, and the two across it 0.76 each on average. These counts move charge from anions to cations, so they compare only between sites with like neighbours, and to about 0.03 electron. In our tests an imbalance of under 0.2 electron followed the gradient poorly.", "At Ca and Zn, a coarser mesh of k-points may change the gradient by up to a quarter, or by 0.04 × 10²¹ V/m² where it is small."]}, "run_times": {"this_property": ["r²SCAN single point with electric field gradients, 2 runs (9 atoms): 10 s (1,089 k-points) and 16 s (2,156 k-points) on 16 vCPUs (AMD EPYC).", "r²SCAN single point (9 atoms, 540 k-points): 8 s on 16 vCPUs (AMD EPYC).", "Together these used 9.1 vCPU-minutes."]}}